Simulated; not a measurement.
{"formula": "Tl3Np2VSe6", "space_group": "C2/m", "property": "electric field gradients and quadrupole couplings", "method": {"name": "r²SCAN+rVV10", "program": "dft", "known_error": "In our tests on 74 crystals, none a known magnet or with a U, 83 quadrupole couplings lay typically 10% from the measured ones, but small ones can be far off, and in four salts with nearly degenerate d orbitals Fe's Mössbauer splittings were mostly 1.6 to 3 times too large."}, "notes": ["The gradients are for atoms at rest. Vzz is the tensor's principal value of largest size. A coupling is the size of eQVzz/h, for the isotope's tabulated quadrupole moment Q (Stone, IAEA, INDC(NDS)-0833, 2021). A site's number counts its element's sites in the structure's order.", "Spin–orbit coupling is left out, which can move the gradients at and beside Tl and Np. In our tests it moved some heavy elements' by next to nothing, and Bi's in Bi₂Se₃ by over half.", "At Tl1, Tl2, Se1 and Se2, a coarser mesh of k-points may change the gradient by up to a quarter, or by 0.04 × 10²¹ V/m² where it is small.", "We haven't compared a gradient at Tl1 and Tl2 with measurement, so the known error doesn't cover it.", "The gradients are those of the magnetic state, whose order, uneven filling of the orbitals or slight distortion can give a site a gradient or an asymmetry that the structure's symmetry forbids. Where it makes a site's atoms differ, the largest is given. An NQR line leaves out the hyperfine field of that order, which would split it.", "The remaining notes are on the crystal's structure and ground state.", "A partly filled 5f shell has several states in r²SCAN, and a calculation can end in one that is up to 0.1 eV per atom above the lowest, with another gap and another ranking of the magnetic orders.", "The ground state's moments on neptunium are the spins alone, without the orbital moments that spin–orbit coupling brings. The real moments on neptunium, and their order, may be quite different, or they may vanish.", "r²SCAN puts the filled 5f levels of neptunium too high and the empty ones too low, which can close a gap, and then makes its magnetic order unreliable.", "The ground state's two gaps alone don't show whether spin–orbit coupling has inverted the bands.", "r²SCAN+rVV10 can give a metal moments that are too large, or that the real one lacks, and can choose the wrong order."], "caution": "Some of these results are doubtful; see the notes after them.", "values": {"sites": {"Tl1": {"Vzz_1e21_V_per_m2": -9.15, "asymmetry": 0.47}, "Tl2": {"Vzz_1e21_V_per_m2": -7.41, "asymmetry": 0.01}, "Np": {"Vzz_1e21_V_per_m2": null}, "V": {"Vzz_1e21_V_per_m2": 1.9, "asymmetry": 0.72, "Vzz_axis": "at 76° to its shortest bond (to Se)", "isotope": "51V", "quadrupole_coupling_size_MHz": 2.39, "highest_NQR_line_MHz": 0.484}, "Se1": {"Vzz_1e21_V_per_m2": -5.47, "asymmetry": 0.9}, "Se2": {"Vzz_1e21_V_per_m2": 5.51, "asymmetry": 0.52}}}, "structure": {"cell": {"a": 7.093, "b": 12.165, "c": 8.039, "beta": 106.63}, "sites": [["Tl", "2a", 0, 0, 0], ["Tl", "4g", 0, 0.3282, 0], ["Np", "4h", 0, 0.1669, 0.5], ["V", "2d", 0, 0.5, 0.5], ["Se", "4i", 0.255, 0, 0.7065], ["Se", "8j", 0.2244, 0.343, 0.7005]], "relaxed_in": "r²SCAN+rVV10", "starting_structure": "a calculated one from the Alexandria database"}, "ground_state": {"method": "r²SCAN+rVV10", "program": "dft", "energy_above_hull_meV_per_atom": 33, "magnetic_order": "ferromagnetic", "kind_of_order_is_decided_in_this_method": false}, "notes_on_the_results": {"notes": ["In 10²¹ V/m², Vzz comes out as +7.51 (asymmetry 0.18) at Np. That isn't given as a value, since the f shell may be partly filled, and this calculation can't be relied on for which of its orbitals are filled.", "By Löwdin's projections, V's d orbitals hold 3.69 electrons, and dxy + dx²−y² − (dxz + dyz)/2 − dz² is +0.11, with z along the axis of Vzz. These counts move charge from anions to cations, so they compare only between sites with like neighbours, and to about 0.03 electron. A positive imbalance makes Vzz more positive, but uneven p orbitals, which aren't counted, often outweigh it.", "Where the asymmetry is near 1, Vzz's sign and axis say little.", "The remaining notes are on the crystal's structure and ground state.", "The magnetic order is undecided, since the lowest states are too close to rank with confidence.", "The ground state's bands, in r²SCAN+rVV10, touch or overlap only slightly, and that functional can close a real gap."]}, "run_times": {"this_property": ["r²SCAN+rVV10 single point with electric field gradients, 2 runs (12 atoms, spin-polarised): 5.9 min (294 k-points) and 7.7 min (648 k-points) on 16 vCPUs (Intel Xeon).", "r²SCAN+rVV10 single point (12 atoms, 288 k-points, spin-polarised): 4.2 min on 16 vCPUs (Intel Xeon).", "Together these used 4.7 vCPU-hours."]}}